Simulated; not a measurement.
{"formula": "Mg14CoVO16", "space_group": "P4/mmm", "property": "refractive index and optical absorption", "method": {"name": "r²SCAN+U by independent particles, moved to HSE06's gap, without excitons, local fields, phonons or spin–orbit coupling", "program": "dft", "known_error": "We have no test on magnets, and in our tests on 54 other crystals with direct gaps over 1.2 eV, it missed the refractive index measured below the gap by 3% on average."}, "notes": ["In a magnet one shift for all transitions is crude, and those within an ion's own shell, which colour many such crystals, are missing. Its magnetic order, with its orbitals, has less symmetry than the given structure, and so adds to any difference between polarisations. Domains, or warmth, would average that part out.", "HSE06 can hold up moments and open a false gap in a compound that is really a metal, as many with one d electron or a mixed valence are.", "The onsets share the error of HSE06's gap. In our tests on 44 magnetic insulators of 3d metals, HSE06 missed the measured gap, mostly an edge of absorption, by 0.7 eV on average, and was usually too wide.", "The remaining notes are on the crystal's structure and ground state.", "In our tests on oxides, the gap in r²SCAN with a U missed measured ones by 0.5 eV on average, and was about as often too wide as too narrow.", "r²SCAN+U can choose the wrong magnetic order, or give one to a crystal that really has none."], "caution": "The crystal's structure or ground state is in some doubt; see the notes after the results.", "values": {"refractive_index_at_long_wavelengths": 1.74, "electronic_permittivity": 3.02, "refractive_index_at_589_nm": 1.76, "refractive_index_at_589_nm_by_polarisation": {"across c": 1.76, "along c": 1.77}, "birefringence_at_long_wavelengths": 0.014, "birefringence_at_589_nm": 0.011, "abbe_number": null, "onset_of_direct_absorption_at_1_per_μm_eV": 2.52, "onset_above_band_gap_eV": 0.03, "onset_of_direct_absorption_at_10_per_μm_eV": 5.63, "direct_absorption_at_589_nm_per_μm": 0, "efficiency_of_an_ideal_solar_cell_0.5_μm_thick_by_direct_absorption_percent": 1.8}, "structure": {"cell": {"a": 8.435, "c": 4.219}, "sites": [["Mg", "2e", 0, 0.5, 0.5], ["Mg", "4k", 0.2494, 0.2494, 0.5], ["Mg", "4l", 0.2498, 0, 0], ["Mg", "4n", 0.249, 0.5, 0], ["Co", "1b", 0, 0, 0.5], ["V", "1d", 0.5, 0.5, 0.5], ["O", "1a", 0, 0, 0], ["O", "1c", 0.5, 0.5, 0], ["O", "2f", 0, 0.5, 0], ["O", "4j", 0.2499, 0.2499, 0], ["O", "4m", 0.2525, 0, 0.5], ["O", "4o", 0.2453, 0.5, 0.5]], "relaxed_in": "r²SCAN+U (U = 2.3 eV on Co and 1 eV on V)", "starting_structure": "a calculated one from the Materials Project"}, "ground_state": {"method": "r²SCAN+U", "program": "dft", "energy_above_hull_meV_per_atom": 35, "magnetic_order": "antiferromagnetic"}, "notes_on_the_results": {"notes": ["Every transition is moved up by 1.17 eV, which makes the least direct gap 2.50 eV, as in HSE06. That is also its band gap, to within 0.02 eV. The calculated cell, of 64 atoms, is nearly 32 copies of a smaller one, whose bands it folds together, so the least direct gap here may be an indirect gap of that smaller cell.", "The transition across r²SCAN+U's least direct gap is forbidden or nearly so: its Kane energy 2|p|²/m is under 0.01 eV. No transition at that point up to 3.0 eV higher has a mean Kane energy of 1 eV.", "Some polarisation reaches 1 per μm at 2.51 eV, and each has done so by 5.56 eV. But they don't all reach it at once until 5.72 eV. By axis, it is first reached at 2.52 eV across c and 5.55 eV along c.", "Up to 9 eV, the mean ε₂, smoothed by 0.1 eV, has peaks of 0.57 at 5.7 eV and 0.53 at 6.3 eV.", "The mean index rises by 0.0295 from 656 to 486 nm, for an Abbe number of 25.8, which doesn't count, since the crystal absorbs at or near those wavelengths.", "Sunlight (AM1.5G) offers 6.3 mA/cm² above the band gap of 2.49 eV, of which a film 500 nm thick on a mirror, with no reflection at its front, absorbs 0.9. With only the radiative loss of a perfect absorber with that gap, a film's efficiency would be 1.8%.", "The remaining notes are on the crystal's structure and ground state.", "The lowest calculated mixture of competing phases rests on the fitted energy of Co, with which that metal's compounds are usually off by 0.1 eV for each of its atoms, and seldom by over 0.3. Alloys and other metal-rich compounds of Co are left out in r²SCAN+U, and one of them might lower the mixture."]}, "run_times": {"this_property": ["HSE06 single point with band energies (64 atoms, 12 k-points, bands at 4 k-points, spin-polarised): 82 s on 32 vCPUs (AMD EPYC).", "r²SCAN+U single point with independent-particle optics (64 atoms, 96 k-points, 48-point k-mesh for the optics, 435 bands, k·p interpolation between the k-points, spin-polarised): 4.6 min on 16 vCPUs (AMD EPYC).", "r²SCAN+U single point with independent-particle optics (64 atoms, 96 k-points, 1 k-point for the optics, 96 empty bands, spin-polarised): 2.3 min on 16 vCPUs (AMD EPYC).", "Together these used 2.6 vCPU-hours."]}}